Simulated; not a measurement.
{"formula": "In7Al", "space_group": "Fm-3m", "property": "relaxed structure and formation energy", "method": {"name": "r²SCAN", "program": "dft", "known_error": "On alloys and other crystals with few anions or none in our tests, it missed measured formation enthalpies by 0.05 eV per atom and volumes by 1.5% on average. Its competing phases and elements may have used any of our builds. Put on one zero, their energies agreed within 0.13 meV per atom in nine of ten, but about one magnetic run in fifty ended in another state."}, "notes": ["A learned potential took the relaxation's first steps, and DFT finished it. No distortion of lower symmetry was looked for, except any that an order of spins or orbitals brings, so the crystal may be unstable against one.", "The hull is built from a list of measured and predicted phases of these elements, in the same method. Most of those were relaxed by a learned potential and then loosely by DFT, which in a few left the potential's cell as it was.", "The states at the Fermi level are averaged over about 0.1 eV.", "A label such as In1 counts that element's sites, in the structure's order.", "Our list of phases has no other structure of this formula, so none was compared."], "structure": {"cell": {"a": 9.294}, "sites": [["In", "4a", 0, 0, 0], ["In", "24d", 0, 0.25, 0.25], ["Al", "4b", 0.5, 0.5, 0.5]], "relaxed_in": "r²SCAN", "before_relaxation": {"source": "a calculated one from the Alexandria database", "space_group": "Fm-3m", "cell": {"a": 9.406}, "sites": [["In", "4a", 0, 0, 0], ["In", "24d", 0, 0.25, 0.25], ["Al", "4b", 0.5, 0.5, 0.5]]}}, "values": {"formation_energy_eV_per_atom": 0.072, "energy_above_hull_meV_per_atom": 89, "cohesive_energy_eV_per_atom": 2.48, "band_gap_eV": 0.0, "states_at_fermi_level_per_eV_per_atom": 0.49, "unenhanced_sommerfeld_coefficient_mJ_per_K2_per_mol_of_atoms": 1.16, "density_g_per_cm3": 6.87, "volume_Å3_per_atom": 25.08, "magnetic_order": "none", "dimensions_of_bonding": 3, "is_polar": false, "nearest_neighbours_Å": {"In–Al": 3.29, "In–In": 3.29}, "neighbours": {"In1": "12 In at 3.29 Å [cuboctahedron]", "In2": "10 In at 3.29 Å and 2 Al at 3.29 Å [cuboctahedron]", "Al": "12 In at 3.29 Å [cuboctahedron]"}, "lowest_mixture_of_other_formulas": [{"formula": "In", "space_group": "Cmce", "share_of_atoms": 0.875, "formation_energy_eV_per_atom": -0.019, "lies_below_the_elements_reference": true, "structure_is_by_analogy": true}, {"formula": "Al", "share_of_atoms": 0.125}], "energy_above_that_mixture_meV_per_atom": 89}, "notes_on_the_results": {"notes": ["The formation energy is relative to tetragonal In and fcc Al.", "No moments survive from a start with parallel spins."]}, "run_times": {"relaxation_and_ground_state": ["The learned potential PET-MAD, first guess at the structure, which DFT may not use (8 atoms): 11 s on 4 vCPUs (AMD EPYC).", "r²SCAN single point, 3 runs (8 atoms): from 6 s (6×6×6 k-mesh, light settings) to 8 s (6×6×6 k-mesh, spin-polarised, light settings) on 4 vCPUs (AMD EPYC), summing to 21 s.", "r²SCAN relaxation, 2 runs (8 atoms): 10 s (6×6×6 k-mesh, 5 steps) and 12 s (432 k-points, 4 steps) on 4 vCPUs (AMD EPYC).", "r²SCAN single point with band energies (8 atoms, 6×6×6 k-mesh, bands at 45 k-points): 10 s on 4 vCPUs (AMD EPYC).", "Together these used 4.3 vCPU-minutes."]}}